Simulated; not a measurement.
{"formula": "Cs2MnRhH6", "space_group": "P-3m1", "property": "Bader charges", "method": {"name": "r²SCAN, with Bader's analysis of the density", "program": "our DFT code", "known_error": "In our tests on over 100 crystals, our DFT code's and VASP's mean charges of an element differed by 0.01 e in the median, and by about 0.3 e at most, in perchlorates, where our DFT code's match a calculation with all the electrons."}, "notes": ["Sites are numbered by element in the order of the structure's list, and are given only where an element's atoms differ by 0.05 e or more.", "A range is over the atoms of one site, which the magnetic order or its distortion makes unlike.", "A Bader charge is not an oxidation state: in a salt it's usually smaller, and in an alloy it also counts how the atoms share the space.", "Our own script averages the atoms' charges, and gives any maximum of the density on a bond between two like atoms of a non-metal or metalloid to those atoms.", "Electrons between the atoms, as in an electride, count as an atom's unless the density has a maximum there.", "The remaining notes are on the crystal's structure and ground state.", "r²SCAN can give a metal moments that are too large, or that the real one lacks, and can choose the wrong order."], "caution": "The crystal's structure or ground state is in some doubt; see the notes after the results.", "values": {"mean_charges_e": {"Cs": 0.76, "Mn": 1.04, "Rh": 0.06, "H": -0.44}, "charges_of_unlike_sites_e": {"Mn": {"from": 1.02, "to": 1.07}}, "mean_basin_volumes_Å3": {"Cs": 41.2, "Mn": 15.3, "Rh": 18.2, "H": 11.0}}, "structure": {"cell": {"a": 6.431, "c": 5.075}, "sites": [["Cs", "2d", "1/3", "2/3", 0.2758], ["Mn", "1a", 0, 0, 0], ["Rh", "1b", 0, 0, 0.5], ["H", "6i", 0.1209, 0.8791, 0.7155]], "relaxed_in": "r²SCAN", "starting_structure": "a calculated one, made by putting other elements into a structure from the Materials Project or the Crystallography Open Database and relaxing it with the learned potential PET-OMat"}, "ground_state": {"method": "r²SCAN", "program": "our DFT code", "energy_above_hull_meV_per_atom": 45, "magnetic_order": "ferrimagnetic"}, "notes_on_the_results": {"notes": ["The remaining notes are on the crystal's structure and ground state.", "In its magnetic order, a distortion strains the crystal by up to 0.4% and shifts atoms by up to 0.04 Å, which is averaged out in the structure that is given."]}, "run_times": {"this_property": ["Our DFT code, r²SCAN single point with Bader charges (20 atoms, 288 k-points, spin-polarised): 67 s on 16 vCPUs (Intel Xeon)."]}}